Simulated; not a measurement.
{"formula": "HfRu6P4", "space_group": "P-6m2", "property": "Bader charges", "method": {"name": "r²SCAN, with Bader's analysis of the density", "program": "our DFT code", "known_error": "In our tests on over 100 crystals, our DFT code's and VASP's mean charges of an element differed by 0.01 e in the median, and by about 0.3 e at most, in perchlorates, where our DFT code's match a calculation with all the electrons."}, "notes": ["Sites are numbered by element in the order of the structure's list, and are given only where an element's atoms differ by 0.05 e or more.", "A Bader charge is not an oxidation state: in a salt it's usually smaller, and in an alloy it also counts how the atoms share the space.", "Our own script averages the atoms' charges, and gives any maximum of the density on a bond between two like atoms of a non-metal or metalloid to those atoms.", "Electrons between the atoms, as in an electride, count as an atom's unless the density has a maximum there.", "The values leave out spin–orbit coupling."], "structure": {"cell": {"a": 6.847, "c": 3.688}, "sites": [["Hf", "1a", 0, 0, 0], ["Ru", "3j", 0.5339, 0.4661, 0], ["Ru", "3k", 0.195, 0.805, 0.5], ["P", "1c", "1/3", "2/3", 0], ["P", "3k", 0.8116, 0.1884, 0.5]], "relaxed_in": "r²SCAN", "starting_structure": "a calculated one, made by putting other elements into a structure from the Materials Project or the Crystallography Open Database and relaxing it with the learned potential PET-OMat"}, "values": {"mean_charges_e": {"Hf": 1.89, "Ru": -0.07, "P": -0.37}, "charges_of_unlike_sites_e": {"Ru1": 0.09, "Ru2": -0.23, "P1": -0.27, "P2": -0.4}, "mean_basin_volumes_Å3": {"Hf": 13.1, "Ru": 14.2, "P": 12.9}}, "ground_state": {"method": "r²SCAN", "program": "our DFT code", "energy_above_hull_meV_per_atom": 8, "magnetic_order": "none"}, "run_times": {"this_property": ["Our DFT code, r²SCAN single point with Bader charges (11 atoms, 896 k-points): 29 s on 4 vCPUs (AMD EPYC)."]}}